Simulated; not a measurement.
{"formula": "NaBrO3", "space_group": "P2_13", "property": "the electronic and static permittivities, Born charges and optical vibrations at Γ", "method": {"name": "the dielectric response, starting from the crystal as relaxed in LDA", "program": "our DFT code", "run_in": "LDA", "as_run": ["Our DFT code calculated the response to a field and the vibrations at Γ by perturbation theory in LDA, for the relaxed crystal."], "by_quantity": ["birefringence: LDA, of the electrons alone, at long wavelengths; in size", "refractive index: LDA, of the electrons alone, at long wavelengths"], "in_general": "Perturbation theory gives the electronic permittivity and, except in most magnets, the Born charges. Where it can't take the ground state's functional, another stands in. Harmonic vibrations give the ions' part. Against measurements, r²SCAN's electronic permittivity was typically 5% off (HSE06's 2%), at worst 31% high or 66% low, and the top frequency 3%. Across 120 crystals, r²SCAN's static permittivity was typically 4% off below 20, and 21% above. Our DFT code gives the electrons' response and force constants. A repeat uses VASP. Our own scripts take slopes where runs give only forces or Berry phases, impose symmetry and sum rules, find the modes, and apply Gonze and Lee's formulas."}, "notes": ["Our DFT code calculated the response to a field and the vibrations at Γ by perturbation theory in LDA, for the relaxed crystal."], "values": {"electronic_permittivity": 3.1, "static_permittivity": 6.5, "refractive_index": 1.759, "birefringence": 0, "lowest_optical_vibration_at_Γ_in_cm⁻¹": 74, "highest_vibration_at_Γ_without_the_longitudinal_shift_in_cm⁻¹": 818, "highest_vibration_at_Γ_with_the_longitudinal_shift_in_cm⁻¹": 834}, "structure": {"cell": {"a": 6.492}, "sites": [["Na", "4a", 0.0793, 0.0793, 0.0793], ["Br", "4a", 0.4001, 0.4001, 0.4001], ["O", "12b", 0.0106, 0.2207, 0.4019]], "relaxed_in": "LDA", "starting_structure": "a measured one from the Crystallography Open Database"}, "notes_on_the_results": {"notes": ["Electronic permittivity ε∞, with the ions held: 3.10. Well below the gap and above the vibrations, the mean gives a refractive index of 1.759.", "Born charges in e, as means over directions: Na +1.15, Br +2.88 (principal values +2.42, +3.11 and +3.11), O −1.34 (principal values −2.30, −0.89 and −0.84).", "Static permittivity, with the ions free and the cell held: 6.51. Of the 3.41 that the ions add to the mean, 0.88 comes from the vibration at 86 cm⁻¹ (kinetic energy 45% Br, 35% O and 20% Na), 0.74 from that at 171 cm⁻¹ (53% Na and 38% O) and 0.46 from that at 768 cm⁻¹ (82% O and 18% Br). The polar vibrations' mean frequency, weighted by what each adds and taken over inverse squares, is 139 cm⁻¹.", "Optical vibrations at Γ, without the longitudinal shift, run from 74 to 818 cm⁻¹, and number 57. The lowest one's kinetic energy is 44% Br, 39% O and 17% Na, and the highest one's 86% O and 14% Br. With the field that a long polar wave brings, the highest frequency in any direction is 834 cm⁻¹, and that vibration's kinetic energy is 80% O and 19% Br."]}, "run_times": {"this_calculation": ["Our DFT code, LDA DFPT Γ-point phonons, permittivity and Born charges with their ground state (20 atoms, 32 k-points, 32-point k-mesh for the field's response in a reduced basis): 56 s on 16 vCPUs (AMD EPYC)."]}}